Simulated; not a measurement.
{"material": "A free film of rutile (P4₂/mnm) GeO2 with (101) faces, 6 layers of cations thick, in a 2×1 cell, at its crystal's own lattice, with 1 × (O replaced by 2 F) on each face of the cell", "series": ["A free film of a compound in the phase rutile (P4₂/mnm) with (101) faces, 6 layers of cations thick, in a 2×1 cell, at its crystal's own lattice, with 1 × (O replaced by 2 F) on each face of the cell. What changes is the compound.", "A free film of rutile (P4₂/mnm) GeO2 with (101) faces, 6 layers of cations thick, in a 2×1 cell, at its crystal's own lattice, with both faces ended alike. What changes is the ending.", "A free film of rutile (P4₂/mnm) GeO2 with (101) faces, 6 layers of cations thick, in a 2×1 cell, at its crystal's own lattice, with n × (O replaced by 2 F) on each face of the cell. What changes is the number n."], "method": "Plane-wave PAW DFT in VASP 6.6.1, with static nuclei and a 600 eV cutoff, on a neutral periodic film of Ge24O46F4 with 14 Å of vacuum and a dipole correction. It was cut from the crystal's r²SCAN+rVV10 structure (indexed on a cell of 4.404, 4.404 and 2.875 Å at 90.0°, 90.0° and 90.0°), with a face of 8.808 × 5.259 Å at 90.0°. Energies are on a 1×3 k-mesh that is shifted off Γ. Levels are on a 2×4 one with Γ, which can miss a band's edge, and so are HSE06's energies, as differences from r²SCAN+rVV10's. One-shot HSE06 is HSE06's energy and levels on r²SCAN+rVV10's orbitals, without self-consistency. There is no vibrational energy, substrate or electrode. The learned potential PET-MAD, with an electrostatic term of ours, relaxed 622 arrangements of a face on 2 cuts of the crystal, with the inside held, and then 56 whole films. It also relaxed 3 starts made from the forms that like films take at another thickness or strain, in a smaller cell or in a like compound. With steps from PET-MAD, r²SCAN+rVV10 relaxed 6 structures, and this is the lowest that keeps the phase. The others ended +0.11, +0.19, +0.22, +0.24 and +0.31 eV from it. No larger cell was searched, and no other phase unless this film or a like one fell into it. Its cations were cut only as they can be in the face's smallest cell. Every atom was free, with no symmetry. The other functionals' values are single points on that structure and on its crystal's. By our own marks, a film keeps its phase if at most a twentieth of its middle layers' bonds break, as few are new, and as vectors they lie within 0.35 Å of the crystal's on average. A bond that moves by over 1.2 Å counts as broken.", "known_errors": ["We have no measured energy for this sort of ending.", "The crystals' ionisation energies in HSE06, one-shot or self-consistent, against 9 from photoemission on oxides and GaN: 7% off on average (our mark is 10%), and 3 are too large in size; the changes between them are 71% off (mark 50%), and 24 of 27 go the right way. This missed our marks.", "A search with twice the effort, from another seed, found a lower form, by over 0.02 J/m², in 3 of 34 films with an ending or moved ions that keep their phase. The largest gain was 0.09 J/m², or 8% of their mean surface energy.", "The records give the forms so found, but a film with no such start may have missed as much.", "In PBEsol, Quantum ESPRESSO's energies for each area differ from VASP's by 1.1% on average, in 82 of our bare films.", "On average over the 15 of our bare GeO2 films that had both, one-shot HSE06 differs from self-consistent HSE06 by 0.5% in the energy for each area, +0.01 eV (+0.1%) in the ionisation energy and -0.02 eV (-0.6%) in the gap."], "thickness_at_the_crystal's_density_nm": 1.44, "r²SCAN+rVV10_phase": "Of the 72 bonds that its middle has as cut, it has broken 0, and it has made 0 new. As vectors they lie 0.04 Å from the crystal's. The coordination there is 6.0. So it keeps its phase.", "energies": {"about": "The film's energy over that of its crystal and the gases, for the area of its two faces, so it's their mean. The cell takes up 4 HF and gives off 2 H2O, as free molecules at 0 K.", "surface_energy_J_per_m2": {"r²SCAN+rVV10": 1.438, "r²SCAN": 1.183, "PBEsol": 1.048, "LDA": 1.304, "one-shot HSE06": 1.05, "spread_as_percent_of_the_main_value": 27}, "the_compound's_usual_phase": "rutile (P4₂/mnm)", "the_film's_energy_over_that_phase's_crystal_and_the_gases_meV_per_cation": {"r²SCAN+rVV10": 346.5, "r²SCAN": 285.1, "PBEsol": 252.6, "LDA": 314.3, "one-shot HSE06": 253.1}, "coverage": "2.16 × (O replaced by 2 F) per nm²", "energy_of_the_change_from_the_bare_film_eV": {"for": "each (O replaced by 2 F)", "r²SCAN+rVV10": -1.811, "r²SCAN": -1.759, "PBEsol": -1.617, "LDA": -1.85, "one-shot HSE06": -1.595, "methods_agree_on_the_sign": "yes"}}, "r²SCAN+rVV10_stress": {"about": "The film's stress beyond its crystal's, as the mean of its two faces. It's positive where a face would shrink, and x is along the cell's first axis.", "surface_stress_N_per_m": {"xx": -1.8, "yy": 0.95, "xy": -0.83}}, "levels_eV": {"the_top's_vacuum_over_the_bottom's": {"r²SCAN+rVV10": 0.0, "r²SCAN": 0.0, "PBEsol": 0.0, "LDA": 0.0}, "about_the_edges": "Against the vacuum beside each face. The film's own edges are its last filled and first empty levels, wherever in the film they lie. The crystal's edges are those of the bulk, placed by the mean potential at the middle layers' cations, so they leave out surface states and confinement.", "the_film's_own_edges": {"r²SCAN+rVV10": {"top": {"ionisation_energy": 9.38, "electron_affinity": 6.53}, "bottom": {"ionisation_energy": 9.38, "electron_affinity": 6.53}, "gap": 2.86}, "one-shot HSE06": {"top": {"ionisation_energy": 10.28, "electron_affinity": 6.21}, "bottom": {"ionisation_energy": 10.28, "electron_affinity": 6.22}, "gap": 4.06}}, "the_crystal's_edges": {"r²SCAN+rVV10": {"top": {"ionisation_energy": 9.28, "electron_affinity": 6.81}, "bottom": {"ionisation_energy": 9.28, "electron_affinity": 6.81}, "gap": 2.46}, "one-shot HSE06": {"top": {"ionisation_energy": 10.17, "electron_affinity": 6.49}, "bottom": {"ionisation_energy": 10.17, "electron_affinity": 6.49}, "gap": 3.68}}, "change_in_the_crystal's_ionisation_energy_from_the_bare_film_as_the_faces'_mean": {"r²SCAN+rVV10": 1.53, "one-shot HSE06": 1.52, "methods_agree_on_the_sign": "yes"}, "a_triplet's_energy_over_this_state_in_r²SCAN+rVV10": "about 3.9. "}, "r²SCAN+rVV10_structure": {"about": "Coordinations are Hoppe's effective ones, with their weighted bond lengths. An anion's charge is Bader's, with its hydrogens'. A face's anions are those down to 1.2 Å under its outer layer of cations.", "space_group_within_0.05_A": "P-1", "its_cut_leaves_two_like_faces": true, "the_crystal": {"coordination": 6.0, "bond_A": 1.887, "bader_charge_e": 2.59, "anions": ["8 O on 3 cations at 1.89 Å, -1.30 e"]}, "layers_of_cations_from_the_top": {"coordination": [4.5, 6.0, 6.0, 6.0, 6.0, 4.5], "bond_A": [1.817, 1.885, 1.888, 1.888, 1.885, 1.818], "bader_charge_e": [2.51, 2.59, 2.59, 2.59, 2.59, 2.51]}, "spacings_between_them_A": [2.406, 2.411, 2.408, 2.411, 2.406], "their_changes_from_the_crystal's_percent": [-0.1, 0.1, 0.0, 0.1, 0.0], "each_face's_anions_and_any_foreign_ones_inside": {"top": ["2 F on 1 cation at 1.73 Å, -0.69 e", "4 O on 2 cations at 1.79 Å, -1.20 e", "3 O on 3 cations at 1.90 Å, -1.28 e"], "bottom": ["2 F on 1 cation at 1.73 Å, -0.69 e", "4 O on 2 cations at 1.79 Å, -1.20 e", "3 O on 3 cations at 1.90 Å, -1.28 e"]}, "cell_A": [[8.808, 0.0, 0.0], [0.0, 5.259, 0.0], [0.0, 0.0, 29.4]], "fractional_positions": {"F": "0.4130 0.1787 0.7619; 0.9433 0.8992 0.7548; 0.0566 0.5834 0.2451; 0.5866 0.3045 0.2381", "O": "0.2568 0.7389 0.7429; 0.6049 0.8221 0.7335; 0.1057 0.2944 0.7321; 0.8219 0.1332 0.6829; 0.9085 0.6732 0.6807; 0.3518 0.1886 0.6807; 0.3946 0.6866 0.6746; 0.1037 0.9676 0.6519; 0.6490 0.4943 0.6489; 0.1508 0.4662 0.6475; 0.6052 0.9619 0.6442; 0.9029 0.4050 0.5992; 0.8521 0.9101 0.5982; 0.4009 0.3980 0.5967; 0.3450 0.9044 0.5965; 0.1488 0.1707 0.5667; 0.0976 0.6735 0.5665; 0.6543 0.1834 0.5664; 0.5945 0.6781 0.5647; 0.8485 0.6064 0.5167; 0.4018 0.1050 0.5159; 0.9021 0.1073 0.5157; 0.3446 0.6033 0.5153; 0.6549 0.8800 0.4846; 0.0974 0.3760 0.4843; 0.5976 0.3783 0.4841; 0.1510 0.8769 0.4833; 0.4049 0.8051 0.4353; 0.3451 0.2998 0.4336; 0.9018 0.8097 0.4335; 0.8507 0.3126 0.4333; 0.6543 0.5789 0.4035; 0.5984 0.0852 0.4032; 0.1474 0.5733 0.4017; 0.0965 0.0782 0.4008; 0.3943 0.5211 0.3558; 0.8487 0.0171 0.3525; 0.3502 0.9887 0.3511; 0.8957 0.5157 0.3481; 0.6048 0.7968 0.3253; 0.6476 0.2947 0.3193; 0.0908 0.8096 0.3192; 0.1775 0.3500 0.3171; 0.8937 0.1893 0.2679; 0.3947 0.6612 0.2664; 0.7430 0.7443 0.2572", "Ge": "0.4130 0.9294 0.7224; 0.0039 0.0515 0.7064; 0.2491 0.4754 0.7046; 0.7185 0.7794 0.6857; 0.7477 0.2117 0.6244; 0.0010 0.6916 0.6240; 0.2516 0.1856 0.6230; 0.4924 0.6885 0.6204; 0.7512 0.8945 0.5422; 0.0000 0.3894 0.5414; 0.4997 0.3907 0.5402; 0.2470 0.8893 0.5400; 0.7525 0.5939 0.4600; 0.4998 0.0925 0.4597; 0.9995 0.0939 0.4586; 0.2483 0.5888 0.4578; 0.5069 0.7948 0.3795; 0.7478 0.2977 0.3770; 0.9984 0.7916 0.3760; 0.2517 0.2714 0.3756; 0.2809 0.7033 0.3142; 0.7505 0.0081 0.2954; 0.9955 0.4324 0.2935; 0.5867 0.5539 0.2776"}}, "run_times": ["a crystal's r²SCAN+rVV10 relaxation in VASP, with steps from PET-MAD (6 atoms): 347 s on 16 vCPUs (AMD EPYC).", "a search of the faces with the learned potential PET-MAD, 6 runs (36 to 74 atoms): 97 to 1,270 s each on 16 vCPUs (AMD EPYC, Intel Xeon).", "a film's r²SCAN+rVV10 relaxation in VASP, with steps from PET-MAD, 3 runs (36 atoms): 451 to 1,092 s each on 16 vCPUs (Intel Xeon).", "a film's r²SCAN+rVV10 relaxation in VASP, with steps from PET-MAD, 7 runs (74 atoms): 716 to 2,112 s each on 32 vCPUs (AMD EPYC, Intel Xeon).", "relaxations with the learned potential PET-MAD, 4 runs (36 to 74 atoms): 22 to 44 s each on 8 vCPUs (AMD EPYC, Intel Xeon).", "a film's single points in VASP, in r²SCAN+rVV10, r²SCAN, PBEsol and the LDA, with Bader's charges by critic2 (74 atoms): 1,392 s on 32 vCPUs (Intel Xeon).", "a film's r²SCAN+rVV10 single point in VASP, as a triplet (74 atoms): 1,241 s on 32 vCPUs (Intel Xeon).", "a film's one-shot HSE06 single point in VASP, after one in r²SCAN+rVV10 (74 atoms): 2,445 s on 32 vCPUs (AMD EPYC).", "a crystal's single points in VASP, in r²SCAN+rVV10, r²SCAN, PBEsol and the LDA, with Bader's charges by critic2, 2 runs (6 to 12 atoms): 152 to 303 s each on 8 vCPUs (AMD EPYC, Intel Xeon).", "a crystal's one-shot HSE06 single point in VASP, after one in r²SCAN+rVV10, 3 runs (6 to 12 atoms): 217 to 763 s each on 16 vCPUs (AMD EPYC, Intel Xeon).", "a crystal's single points in VASP, in r²SCAN+rVV10, r²SCAN, PBEsol and the LDA, with Bader's charges by critic2 (6 atoms): 267 s on 16 vCPUs (AMD EPYC).", "a film's single points in VASP, in r²SCAN+rVV10, r²SCAN, PBEsol and the LDA, with Bader's charges by critic2 (36 atoms): 723 s on 16 vCPUs (Intel Xeon).", "a film's one-shot HSE06 single point in VASP, after one in r²SCAN+rVV10 (36 atoms): 1,632 s on 16 vCPUs (AMD EPYC).", "a molecule's r²SCAN+rVV10 relaxation in VASP, and its single points in the other functionals, 2 runs (2 to 3 atoms): 457 to 496 s each on 16 vCPUs (AMD EPYC)."]}